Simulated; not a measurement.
{"formula": "KAgVBr6", "space_group": "C2", "property": "refractive index and optical absorption", "method": {"name": "r²SCAN+U+rVV10 by independent particles, moved to HSE06's gap, without excitons, local fields, phonons or spin–orbit coupling", "program": "dft", "known_error": "We have no test on magnets, and in our tests on 54 other crystals with direct gaps over 1.2 eV, it missed the refractive index measured below the gap by 3% on average."}, "notes": ["HSE06 can hold up moments and open a false gap in a compound that is really a metal, as many with one d electron or a mixed valence are.", "The onsets share the error of HSE06's gap. In our tests on 44 magnetic insulators of 3d metals, HSE06 missed the measured gap, mostly an edge of absorption, by 0.7 eV on average, and was usually too wide.", "The remaining notes are on the crystal's structure and ground state.", "In our tests on five chlorides and bromides, the gap in r²SCAN with a U was up to 1.5 eV too narrow.", "r²SCAN+U+rVV10 can choose the wrong magnetic order, or give one to a crystal that really has none.", "With a U, an order of the d orbitals can distort a crystal far more than it really does."], "caution": "Some of these results are doubtful; see the notes after them.", "values": {"refractive_index_at_long_wavelengths": 2.19, "electronic_permittivity": 4.85, "refractive_index_at_589_nm": 2.44, "refractive_index_at_589_nm_by_polarisation": {"at 29° from a": 1.72, "along b": 3.14, "at 34° from c": 2.45}, "birefringence_at_long_wavelengths": 0.475, "birefringence_at_589_nm": 1.423, "abbe_number": null, "onset_of_direct_absorption_at_1_per_μm_eV": 1.25, "onset_above_band_gap_eV": 0.17, "onset_of_direct_absorption_at_10_per_μm_eV": 1.75, "direct_absorption_at_589_nm_per_μm": 17, "efficiency_of_an_ideal_solar_cell_0.5_μm_thick_by_direct_absorption_percent": 26.8}, "structure": {"cell": {"a": 7.211, "b": 11.444, "c": 6.83, "beta": 94.4}, "sites": [["K", "2a", 0, 0, 0], ["Ag", "2b", 0, 0.6862, 0.5], ["V", "2b", 0, 0.3401, 0.5], ["Br", "4c", 0.1214, 0.5128, 0.7244], ["Br", "4c", 0.16, 0.2073, 0.7389], ["Br", "4c", 0.2057, 0.8415, 0.6955]], "relaxed_in": "r²SCAN+U+rVV10 (U = 1 eV on V)", "starting_structure": "a calculated one from the Alexandria database"}, "ground_state": {"method": "r²SCAN+U+rVV10", "program": "dft", "energy_above_hull_meV_per_atom": 56, "magnetic_order": "antiferromagnetic"}, "notes_on_the_results": {"notes": ["Every transition is moved up by 0.71 eV, which makes the least direct gap 1.25 eV, as in HSE06. The band gap in HSE06 is 1.08 eV, and without phonons nothing is absorbed between the two.", "The transition across r²SCAN+U+rVV10's least direct gap is forbidden or nearly so: its Kane energy 2|p|²/m is under 0.01 eV. No transition at that point up to 3.0 eV higher has a mean Kane energy of 1 eV.", "The polarisations' onsets lie close together: their spread, from where one reaches 1 per μm to where all do, is 0.01 eV.", "Up to 8 eV, the mean ε₂, smoothed by 0.1 eV, has 7 peaks, of which the lowest in energy and the most prominent are 1.9 at 1.7 eV, 3.5 at 2.5 eV, 2.3 at 4.4 eV and 2.9 at 5.3 eV.", "Light of 589 nm lies above the direct gap, so the index there is the real part of a complex one, which we haven't tested and which can change fast with the wavelength. The mean index doesn't rise from 656 nm to 486, where it is 2.30 and 1.90, so it has no Abbe number.", "The mean indices, the absorption, its onsets and the efficiency are from n and k averaged over the three principal polarisations, whose permittivities are the eigenvalues of the complex tensor. The electronic permittivity is the mean of those eigenvalues in the static limit, and so needn't be the mean index squared. At 589 nm the three polarisations have indices of 1.72, 2.45 and 3.14, and coefficients 4πk/λ of 2.5, 6.6 and 43 per μm. Where the polarisations differ much, a real film or powder can be far from their mean, depending on its grains' size and orientation.", "Sunlight (AM1.5G) offers 44.6 mA/cm² above the band gap of 1.08 eV, of which a film 500 nm thick on a mirror, with no reflection at its front, absorbs 37.2 by direct transitions. With only the radiative loss of a perfect absorber with that gap, a film's efficiency would be 26.8%. That is as uncertain as the absorption near the edge.", "The shift exceeds the gap that it corrects, so the strength of the absorption near the edge is uncertain. Where that absorption is strong, the index is uncertain too, even at long wavelengths. In a magnet one shift for all transitions is crude, and those within an ion's own shell, which colour many such crystals, are missing.", "The remaining notes are on the crystal's structure and ground state.", "The crystal's relaxation began in space group P312 with 9 atoms in the primitive cell, and didn't keep that symmetry."]}, "run_times": {"this_property": ["HSE06 single point with band energies (18 atoms, 18 k-points, bands at 6 k-points, spin-polarised): 75 s on 32 vCPUs (Intel Xeon).", "r²SCAN+U+rVV10 single point with independent-particle optics (18 atoms, 98 k-points, 191 bands, k·p interpolation between the k-points, spin-polarised): 1.9 min on 16 vCPUs (AMD EPYC).", "r²SCAN+U+rVV10 single point with independent-particle optics (18 atoms, 98 k-points, 1 k-point for the optics, 39 empty bands, spin-polarised): 72 s on 16 vCPUs (AMD EPYC).", "Together these used 89 vCPU-minutes."]}}